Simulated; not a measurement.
{"title": "On amorphous SiO₂ with 1.4 free OH per nm², SOCl₂ hands one Cl to one Si atom, while the rest of it bonds to an O atom", "sort": "barrier of a ligand's transfer to an oxide", "process": "A model of a step in thermal atomic layer etching. Materials and reagents are varied systematically, so this pair needn't be a known or workable etch.", "equation": "O* + SOCl₂ → O–SOCl* + Cl*", "notation": "A star marks what is bound to the surface. Each gas is the one written molecule, though some would condense or form dimers, as those of Al and Ga do strongly.", "surface": "amorphous SiO₂ with 1.4 free OH per nm². The reacting atom is one of the top Si atoms, chosen for its low coordination. It starts with 4 O as neighbours. Only paths that hand the ligand to that atom were searched.", "series": [{"series": "On oxides, SOCl₂ hands one Cl to a metal atom, while the rest of it bonds to an O atom", "what_changes": "the surface", "here": "amorphous SiO₂ with 1.4 free OH per nm²"}, {"series": "On amorphous SiO₂ with 1.4 free OH per nm², a reagent hands one Cl to one Si atom, while the rest of it bonds to an O atom", "what_changes": "the reagent", "here": "SOCl₂"}], "method": {"slab": "The slab was cut from a glass that the learned potential PET-MAD-S 1.6 quenched from the melt, and that r²SCAN+rVV10 relaxed to zero stress. Its lower part is held, and the cut bonds there are capped with H or OH. That potential chose which silanols to condense, and annealed the top, and r²SCAN+rVV10 then chose among several forms. For this record DFT relaxed all but the 34 held atoms of the slab's 95 (Si₂₉H₈O₅₈), in a periodic cell of 12.05 by 12.04 Å at 91° (1.45 nm²) that is 25 Å high.", "dft": "Plane-wave PAW DFT, with a cutoff of 540 eV (around which the plane waves fade out), the Γ point alone, Gaussian smearing of 0.02 eV and a dipole correction. Each gas is one molecule in a box, at the same cutoff. Structures were converged on r²SCAN+rVV10's own forces, to 0.03 eV/Å unless a doubt says otherwise, by our optimiser, in which a learned potential only chooses the next point. Each energy is then a single point with a search for lower electronic states, magnetic ones included. The values in HSE06-D3(BJ), rev-vdW-DF2, RPBE and ωB97M-V are such single points on r²SCAN+rVV10's structures, and not those methods' own minima or saddles. RPBE has no dispersion term, so can put a state that dispersion binds, as it does a large adsorbed molecule, far too high.", "search": "Paths were searched with the potential PET-MAD (PET-MAD-S 1.6, learned from r²SCAN without spin), with D3(BJ) added. From 8 choices of reacting atoms it relaxed 224 poses with the bonds half made, tried to climb from 32 of them to saddles, and drove the bonds from 20 other starts, and found 26 paths, repeats included. The choices were of these sorts: S goes to a terminal O of the same Si atom; S goes to a bridging O of the same Si atom. 6 of the lowest paths were then tried in DFT. The record gives one that runs downhill from the gas if there is one, and otherwise the lowest, preferring those without side reactions. Each saddle has a negative curvature in DFT, and was followed down on both sides. A lower path, or another reaction altogether, may exist. Any barrier between the gas and the path's start wasn't searched for in DFT.", "zero_point_terms": "They are harmonic, from the vibrations of 11 atoms at and around the reacting bonds, with all the others held.", "warnings": "The optimiser's points go through the program's interface for dynamics, which can warn of a trajectory's energy whenever the search jumps to an unrelated structure. A real change of electronic state at a given structure shows against its single point, and is then listed as a doubt."}, "known_errors": ["This sort of step hasn't been checked against measurements on surfaces.", "A search with twice the effort and another seed led DFT to a highest saddle or a product over 0.1 eV lower in 8 of 28 repeated cases (by up to 1.19 eV), and to another sort of outcome in 3. On bare oxides alone, it found a lower one in 4 of 7. A finer k-mesh changed 14 cases' energies by 0.003 eV on average (0.4% of their mean size), and by at most 0.01.", "Molecules and crystals passed our check of the changes between like cases, against measured or tabulated enthalpies, which include the vibrations that these energies lack. r²SCAN+rVV10's mean errors, with their shares of the enthalpies' mean size, were 0.17 eV (5%) for 19 sublimations of halides, 0.10 eV (9%) for 13 gaseous dimers and adducts, 0.31 eV (33%) for 9 gas reactions that each exchange two to four F for Cl (half of it from InF₃ alone) and 0.33 eV (35%) for 4 reactions that form gaseous acetylacetonates. In the first two groups its values mostly lie above the enthalpies. On r²SCAN+rVV10's structures the four shares were 4, 8, 50 and 52% in HSE06-D3(BJ); 11, 10, 39 and 46% in rev-vdW-DF2; 43, 42, 41 and 53% in RPBE; 4, 5, 35 and 24% in ωB97M-V.", "Energies are electronic ones, extrapolated to no smearing, with no zero-point, thermal or entropy terms and no spin–orbit coupling. They hold for this slab and coverage, and the slab's size wasn't varied for this case.", "Products in which the halogen has also taken the site of one of the surface's O weren't sought, so the series leave out the few that turned up. "], "doubts": ["This is one patch of 1.5 nm² of one glass, whose sites differ from each other and from other patches'. It has strained small rings, and hollows about 5 Å deep. Its two silanols are a vicinal pair, with no hydrogen bond. One top Si is strongly flattened, and may be unusually reactive.", "The reacting Si is in a strained three-membered ring, so it's probably more reactive than most of a silica surface.", "Some of these results are doubtful; see the notes after them."], "reacting_bonds": {"site_and_mechanism": "S goes to a bridging O of the same Si atom", "bonds_to_form": ["Cl98–Si79", "S96–O80"], "bonds_to_break": ["S96–Cl98"], "bonds_free_to_break_or_stay": ["O80–Si79"]}, "outcome": "One saddle was found on the path.", "values": [{"quantity": "barrier", "definition": "The energy of the saddle less that of the adsorbed complex. The path itself starts 0.32 eV above the latter, and no barrier between those two was calculated.", "eV": {"r²SCAN+rVV10": 1.58, "HSE06-D3(BJ)": 1.77, "rev-vdW-DF2": 1.51, "RPBE": 1.73, "ωB97M-V": 1.9}, "agreement": "The slab's 4 methods with dispersion span 0.39 eV, or 25% of r²SCAN+rVV10's value.", "zero_point_term_to_add_eV": {"r²SCAN+rVV10": -0.02}}, {"quantity": "saddle's energy from the gas", "definition": "The energy of the saddle less that of the reactants apart. It's negative where the saddle lies below the gas's level.", "eV": {"r²SCAN+rVV10": 0.83, "HSE06-D3(BJ)": 0.96, "rev-vdW-DF2": 0.86, "RPBE": 1.85, "ωB97M-V": 1.07}, "agreement": "The slab's 4 methods with dispersion agree on the sign, and span 0.24 eV, or 29% of r²SCAN+rVV10's value. RPBE, without dispersion, has the same sign as r²SCAN+rVV10.", "zero_point_term_to_add_eV": {"r²SCAN+rVV10": 0.02}}, {"quantity": "reverse barrier", "definition": "The energy of the saddle less that of the path's end.", "eV": {"r²SCAN+rVV10": 2.21, "HSE06-D3(BJ)": 2.44, "rev-vdW-DF2": 1.88, "RPBE": 1.99, "ωB97M-V": 2.53}, "agreement": "The slab's 4 methods with dispersion span 0.65 eV, or 29% of r²SCAN+rVV10's value.", "zero_point_term_to_add_eV": {"r²SCAN+rVV10": -0.02}}, {"quantity": "largest rise", "definition": "Each method's own largest rise from one state to a later one, between the reactants and the products, among the states that it calculated. In r²SCAN+rVV10 it's from the adsorbed complex to the saddle.", "eV": {"r²SCAN+rVV10": 1.58, "HSE06-D3(BJ)": 1.77, "rev-vdW-DF2": 1.51, "RPBE": 1.85, "ωB97M-V": 1.9}, "agreement": "The slab's 4 methods with dispersion span 0.39 eV, or 25% of r²SCAN+rVV10's value.", "zero_point_term_to_add_eV": {"r²SCAN+rVV10": -0.02}}, {"quantity": "adsorption energy", "definition": "The energy of the adsorbed complex less that of the reactants apart. It's negative where the gas binds, before it reacts. Only places near the reacting sites were searched.", "eV": {"r²SCAN+rVV10": -0.75, "HSE06-D3(BJ)": -0.82, "rev-vdW-DF2": -0.65, "RPBE": 0.12, "ωB97M-V": -0.83}, "agreement": "The slab's 4 methods with dispersion agree on the sign, and span 0.18 eV, or 24% of r²SCAN+rVV10's value. RPBE, without dispersion, has the opposite sign to r²SCAN+rVV10.", "zero_point_term_to_add_eV": {"r²SCAN+rVV10": 0.05}}, {"quantity": "reaction energy", "definition": "The energy of the path's end less that of the reactants apart. It's negative where the step releases energy. The product is the minimum in which this path ends, and may not be the lowest.", "eV": {"r²SCAN+rVV10": -1.38, "HSE06-D3(BJ)": -1.48, "rev-vdW-DF2": -1.02, "RPBE": -0.14, "ωB97M-V": -1.46}, "agreement": "The slab's 4 methods with dispersion agree on the sign, and span 0.46 eV, or 33% of r²SCAN+rVV10's value. RPBE, without dispersion, has the same sign as r²SCAN+rVV10.", "zero_point_term_to_add_eV": {"r²SCAN+rVV10": 0.05}}], "rate_constants": {"about": "log₁₀ of rates in s⁻¹ over one saddle at one site, by harmonic transition-state theory. Each takes its method's energies, and r²SCAN+rVV10's quantum vibrations of the atoms that the zero-point terms cover, with those under 50 cm⁻¹ raised to that. The spread is that of the methods with dispersion. It isn't the whole error, since tunnelling, other paths, anharmonic motion and the other atoms' entropy are left out. None is given where a barrier is too low for the theory, or from a molecule that the method binds by under 3kT. They haven't been checked against measurements, and aren't rates of growth or etching.", "tables": [{"of": "From the gas over the saddle. It's for a free site and an ideal gas at 1 Torr, and holds while adsorbed molecules mostly desorb again. None is given where they would mostly fill the site.", "rates": [{"celsius": 150, "log10_per_second": {"r²SCAN+rVV10": -10.5, "HSE06-D3(BJ)": -12.0, "rev-vdW-DF2": -10.8, "RPBE": -22.6, "ωB97M-V": -13.3}, "spread_in_decades": 2.8}, {"celsius": 250, "log10_per_second": {"r²SCAN+rVV10": -8.4, "HSE06-D3(BJ)": -9.6, "rev-vdW-DF2": -8.7, "RPBE": -18.2, "ωB97M-V": -10.7}, "spread_in_decades": 2.3}, {"celsius": 350, "log10_per_second": {"r²SCAN+rVV10": -7.0, "HSE06-D3(BJ)": -8.0, "rev-vdW-DF2": -7.2, "RPBE": -15.2, "ωB97M-V": -8.9}, "spread_in_decades": 1.9}]}, {"of": "From the adsorbed complex over the saddle. The molecule can desorb instead, so this doesn't rank gases by how readily they react.", "rates": [{"celsius": 150, "log10_per_second": {"r²SCAN+rVV10": -5.7, "HSE06-D3(BJ)": -7.9, "rev-vdW-DF2": -4.8, "RPBE": null, "ωB97M-V": -9.4}, "spread_in_decades": 4.6}, {"celsius": 250, "log10_per_second": {"r²SCAN+rVV10": -2.0, "HSE06-D3(BJ)": -3.9, "rev-vdW-DF2": -1.3, "RPBE": null, "ωB97M-V": -5.1}, "spread_in_decades": 3.8}, {"celsius": 350, "log10_per_second": {"r²SCAN+rVV10": 0.4, "HSE06-D3(BJ)": -1.1, "rev-vdW-DF2": 1.0, "RPBE": null, "ωB97M-V": -2.2}, "spread_in_decades": 3.2}]}, {"of": "Backwards from the path's end over the saddle.", "rates": [{"celsius": 150, "log10_per_second": {"r²SCAN+rVV10": -13.7, "HSE06-D3(BJ)": -16.4, "rev-vdW-DF2": -9.8, "RPBE": -11.2, "ωB97M-V": -17.6}, "spread_in_decades": 7.8}, {"celsius": 250, "log10_per_second": {"r²SCAN+rVV10": -8.7, "HSE06-D3(BJ)": -10.9, "rev-vdW-DF2": -5.6, "RPBE": -6.7, "ωB97M-V": -11.8}, "spread_in_decades": 6.2}, {"celsius": 350, "log10_per_second": {"r²SCAN+rVV10": -5.3, "HSE06-D3(BJ)": -7.2, "rev-vdW-DF2": -2.7, "RPBE": -3.6, "ωB97M-V": -7.9}, "spread_in_decades": 5.2}]}]}, "states": {"about": "All of these are r²SCAN+rVV10's, unless a key names another method. An atom's number is its place in the cell, and a bonded neighbour is any atom within about 1.3 times the sum of the covalent radii, which at a saddle can be a mere contact. Energies count from the surface before the step, with any arriving gas far away. An imaginary wavenumber is from DFT's curvature along a direction that the optimiser's model gave, so its size is a lower limit. Stiff vibrations are the harmonic ones above 1300 cm⁻¹, of the atoms around the reacting bonds alone. A slab's gap and edges are those of the whole thin slab at its k-points, surface states and underside included, so they aren't the material's own. Where a molecule has no bound empty level, its LUMO is a state of its box. The dipole is the whole cell's, and is positive where its positive end is on top.", "in_order": [{"state": "the surface before the step", "is": "a minimum", "lengths_Å": {"O80–Si79": 1.67}, "stiff_vibrations_per_cm": [3892], "bonded_neighbours_Å": {"Si79": "O94 1.62, O70 1.62, O68 1.65, O80 1.67", "O80": "Si75 1.67, Si79 1.67"}, "bader_charges_e": {"Si79": 3.34, "O80": -1.67}, "gap_eV": {"r²SCAN+rVV10": 5.78, "HSE06-D3(BJ)": 6.88}, "band_edges_from_the_vacuum_eV": {"r²SCAN+rVV10": {"highest_filled": -7.85, "lowest_empty": -2.07}, "HSE06-D3(BJ)": {"highest_filled": -8.77, "lowest_empty": -1.89}}, "dipole_e_Å": -0.31}, {"state": "the arriving gas", "is": "a molecule of SOCl₂", "lengths_Å": {"S96–Cl98": 2.09}, "bonded_neighbours_Å": {"S96": "O97 1.44, Cl98 2.09, Cl99 2.09", "Cl98": "S96 2.09"}, "bader_charges_e": {"S96": 1.76, "Cl98": -0.27}, "homo_lumo_gap_eV": {"r²SCAN+rVV10": 4.44, "HSE06-D3(BJ)": 5.38}}, {"state": "the adsorbed complex", "is": "a minimum off the path, the lowest that was found with the gas whole, which may lie at another site", "energy_eV": -0.75, "lengths_Å": {"S96–Cl98": 2.04, "O97–Si71": 1.85, "S96–Si71": 2.78}, "stiff_vibrations_per_cm": [3871], "bonded_neighbours_Å": {"Si71": "O65 1.69, O66 1.70, O90 1.72, O78 1.77, O97 1.85", "S96": "O97 1.52, Cl98 2.04, Cl99 2.05", "O97": "S96 1.52, Si71 1.85", "Cl98": "S96 2.04"}, "bader_charges_e": {"Si71": 3.33, "S96": 1.71, "O97": -1.37, "Cl98": -0.19, "sum over the atoms from the gas": -0.06}, "gap_eV": {"r²SCAN+rVV10": 3.36, "HSE06-D3(BJ)": 4.6}, "dipole_e_Å": 0.13, "other_bonds_since_the_reactants": "Si71–O97 formed"}, {"state": "the path's start", "is": "a minimum", "energy_eV": -0.43, "lengths_Å": {"Cl98–Si79": 3.85, "S96–O80": 3.0, "S96–Cl98": 2.08, "O80–Si79": 1.68}}, {"state": "the saddle", "is": "a saddle", "energy_eV": 0.83, "lengths_Å": {"Cl98–Si79": 2.27, "S96–O80": 2.19, "S96–Cl98": 2.32, "O80–Si79": 2.24}, "angles_deg": {"S96–Cl98–Si79": 100, "O80–Si79–Cl98": 74, "Cl98–S96–O80": 74, "Si79–O80–S96": 105}, "imaginary_wavenumber_per_cm": 170, "stiff_vibrations_per_cm": [3814], "bonded_neighbours_Å": {"Si79": "O94 1.61, O70 1.63, O68 1.63, O80 2.24, Cl98 2.27", "O80": "Si75 1.62, Si79 2.24", "S96": "O97 1.43, Cl99 2.18, Cl98 2.32", "Cl98": "Si79 2.27, S96 2.32"}, "bader_charges_e": {"Si79": 3.25, "O80": -1.47, "S96": 1.84, "Cl98": -0.45, "sum over the atoms from the gas": -0.14}, "gap_eV": {"r²SCAN+rVV10": 2.79, "HSE06-D3(BJ)": 3.81}, "dipole_e_Å": -0.3}, {"state": "the path's end", "is": "a minimum", "energy_eV": -1.38, "lengths_Å": {"Cl98–Si79": 2.05, "S96–O80": 1.62, "S96–Cl98": 4.24, "O80–Si79": 3.41}, "stiff_vibrations_per_cm": [3796], "bonded_neighbours_Å": {"Si79": "O70 1.61, O94 1.61, O68 1.64, Cl98 2.05", "O80": "S96 1.62, Si75 1.67", "S96": "O97 1.44, O80 1.62, Cl99 2.14", "Cl98": "Si79 2.05"}, "bader_charges_e": {"Si79": 3.28, "O80": -1.45, "S96": 2.19, "Cl98": -0.78, "sum over the atoms from the gas": -0.19}, "gap_eV": {"r²SCAN+rVV10": 4.67, "HSE06-D3(BJ)": 5.69}, "dipole_e_Å": -0.5}]}, "structures": {"about": "Positions in Å of the reacting groups and the atoms that hold them, with the vacuum along +z. The minima and saddles are r²SCAN+rVV10's. The slab is periodic in its plane, so two bonded atoms may be printed a cell apart.", "the path's start": "O68 11.74 6.12 13.34; O70 9.82 6.06 15.10; Si75 13.25 8.57 14.41; Si79 11.41 6.32 14.94; O80 12.14 7.77 15.37; O94 12.11 5.17 15.84; S96 10.85 10.03 16.88; O97 11.26 9.51 18.15; Cl98 9.10 9.06 16.33; Cl99 10.01 11.95 17.24", "the saddle": "O68 11.77 6.32 13.57; O70 9.72 5.58 14.92; Si75 13.42 8.68 14.49; Si79 11.10 6.44 15.05; O80 12.53 8.05 15.68; O94 11.77 5.71 16.33; S96 11.29 9.52 16.72; O97 11.44 8.81 17.95; Cl98 9.84 8.30 15.38; Cl99 9.71 10.93 17.22", "the path's end": "O68 11.55 6.09 13.25; O70 9.56 5.14 14.79; Si75 13.42 8.76 14.59; Si79 10.80 6.15 14.71; O80 12.91 8.41 16.15; O94 11.83 5.77 15.89; S96 13.20 9.27 17.50; O97 12.44 8.59 18.51; Cl98 10.02 8.03 14.97; Cl99 12.11 11.03 16.96"}, "notes_on_the_results": {"doubts": ["In the adsorbed complex, from which the barrier counts, the gas is bonded to Si71 and not to the reacting site. In r²SCAN+rVV10 0.32 eV of that value is its move from there to the path's start."]}, "run_times": ["search for a molecule's low forms with the learned potential OrbMol-v2 (4 atoms): 10 s on 8 vCPUs (AMD EPYC).", "search for the step's paths with the learned potential PET-MAD and D3(BJ) (99 atoms): 4,079 s on 16 vCPUs (AMD EPYC).", "r²SCAN+rVV10 relaxation, with the learned potential PET-MAD choosing the steps, 9 runs (95 to 99 atoms): 35 to 313 s each on 16 vCPUs (AMD EPYC, Intel Xeon).", "r²SCAN+rVV10 single point, with a search for lower electronic states, 12 runs (95 to 99 atoms): 49 to 142 s each on 16 vCPUs (AMD EPYC, Intel Xeon).", "r²SCAN+rVV10 relaxation of a molecule in the DFT code, with the learned potential PET-MAD choosing the steps (4 atoms): 15 s on 8 vCPUs (AMD EPYC).", "r²SCAN+rVV10 single point of a molecule in the DFT code, with a search for lower electronic states (4 atoms): 20 s on 8 vCPUs (AMD EPYC).", "r²SCAN+rVV10 search for saddles and their ends in the DFT code, with the learned potential PET-MAD choosing the steps (99 atoms): 1,025 s on 16 vCPUs (AMD EPYC).", "search for the lowest product with the learned potential PET-MAD and D3(BJ) (99 atoms): 419 s on 16 vCPUs (Intel Xeon).", "rev-vdW-DF2 single point of a molecule in the DFT code, with a search for lower electronic states (4 atoms): 13 s on 8 vCPUs (AMD EPYC).", "RPBE single point of a molecule in the DFT code, with a search for lower electronic states (4 atoms): 8 s on 8 vCPUs (AMD EPYC).", "HSE06-D3(BJ) single point of a molecule in the DFT code, with a search for lower electronic states (4 atoms): 15 s on 8 vCPUs (AMD EPYC).", "ωB97M-V single point of a molecule in the DFT code, with a search for lower electronic states (4 atoms): 36 s on 8 vCPUs (AMD EPYC).", "rev-vdW-DF2 single point, with a search for lower electronic states (95 atoms): 52 s on 16 vCPUs (Intel Xeon).", "RPBE single point, with a search for lower electronic states (95 atoms): 54 s on 16 vCPUs (Intel Xeon).", "HSE06-D3(BJ) single point, with a search for lower electronic states (95 atoms): 16 s on one H200.", "ωB97M-V single point, with a search for lower electronic states (95 atoms): 21 s on one H200.", "rev-vdW-DF2 single points on 3 structures in the DFT code, with a search for lower electronic states (99 atoms): 139 s on 16 vCPUs (AMD EPYC).", "RPBE single points on 3 structures in the DFT code, with a search for lower electronic states (99 atoms): 176 s on 16 vCPUs (Intel Xeon).", "HSE06-D3(BJ) single points on 3 structures in the DFT code, with a search for lower electronic states (99 atoms): 36 s on one H200.", "ωB97M-V single points on 3 structures in the DFT code, with a search for lower electronic states (99 atoms): 92 s on one H200.", "r²SCAN+rVV10 force constants by finite differences in the DFT code, 4 runs (95 to 99 atoms): 378 to 609 s each on 16 vCPUs (AMD EPYC).", "r²SCAN+rVV10 force constants by finite differences in the DFT code (4 atoms): 59 s on 8 vCPUs (AMD EPYC)."]}